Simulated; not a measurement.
{"formula": "MgAl2O4", "space_group": "Cm", "property": "relaxed structure and formation energy", "method": {"name": "r²SCAN", "program": "dft", "known_error": "On oxides and halides in our tests, it missed measured formation enthalpies by 0.07 eV per atom and volumes by 1% on average. Its competing phases and elements may have used any of our builds. Put on one zero, their energies agreed within 0.13 meV per atom in nine of ten, but about one magnetic run in fifty ended in another state."}, "notes": ["A learned potential took the relaxation's first steps, and DFT finished it. No distortion of lower symmetry was looked for, except any that an order of spins or orbitals brings, so the crystal may be unstable against one.", "The hull is built from a list of measured and predicted phases of these elements, in the same method. Most of those were relaxed by a learned potential and then loosely by DFT, which in a few left the potential's cell as it was.", "A label such as Mg1 counts that element's sites, in the structure's order.", "The formation energy is relative to hcp Mg, fcc Al and O₂ molecules.", "The gap in r²SCAN is typically 20 to 30% too narrow, by our tests."], "values": {"formation_energy_eV_per_atom": -3.229, "energy_above_hull_meV_per_atom": 25, "cohesive_energy_eV_per_atom": 6.12, "band_gap_eV": 5.47, "gap_is_direct": false, "least_direct_gap_eV": 5.51, "density_g_per_cm3": 3.59, "volume_Å3_per_atom": 9.41, "magnetic_order": "none", "dimensions_of_bonding": 3, "is_polar": true, "nearest_neighbours_Å": {"Al–O": 1.79, "Mg–O": 1.91}, "neighbours": {"Mg1, Mg5 and Mg7": "6 O at 1.97 to 2.08 Å [MgO₆ octahedron, angles 81 to 99°]", "Mg2, Mg4 and Mg6": "4 O at 1.91 to 1.99 Å [MgO₄ tetrahedron]", "Mg3 and Mg8": "4 O at 1.94 to 1.98 Å [MgO₄ tetrahedron, angles 107 to 114°]", "Al1, Al2, Al3, Al6, Al7, Al9, Al10, Al11 and Al12": "6 O at 1.85 to 2.03 Å [AlO₆ octahedron, uneven bonds, angles 82 to 99°]", "Al4, Al5 and Al8": "4 O at 1.79 to 1.87 Å [AlO₄ tetrahedron, angles 106 to 113°]", "O1, O2, O6, O13, O16, O17, O20, O21 and O23": "3 Al at 1.80 to 1.98 Å and 1 Mg at 1.96 to 2.08 Å", "O3, O4, O8, O14, O18, O19 and O24": "2 Al at 1.85 to 1.88 Å and 2 Mg at 1.91 to 2.02 Å", "O5 and O9": "3 Al at 1.80 to 1.98 Å and 1 Mg at 1.94 to 2.06 Å", "O7 and O22": "3 Al at 1.88 to 1.89 Å and 1 Mg at 1.95 to 1.99 Å", "O10": "4 Al (1 at 1.79 and 3 at 1.99 Å)", "O11, O12 and O15": "4 Al at 1.83 to 2.03 Å"}, "shortest_distances_of_other_pairs_Å": {"Al–Al": 2.78, "Mg–Al": 2.81, "Mg–Mg": 3.3}, "lowest_mixture_of_other_formulas": [{"formula": "Mg3Al14O24", "space_group": "Cm", "share_of_atoms": 0.837, "formation_energy_eV_per_atom": -3.26, "structure_is_from": "the Materials Project"}, {"formula": "MgO", "space_group": "Fm-3m", "share_of_atoms": 0.163, "formation_energy_eV_per_atom": -2.973, "structure_is_from": "the Materials Project"}], "energy_above_that_mixture_meV_per_atom": -16}, "measured": ["Measured on MgAl2O4 (Fd-3m): cohesive energy 6.101 eV per atom.", "Measured on MgAl2O4 (spinel, Fd-3m): density 3.6 g/cm³ (296 K).", "Measured on MgAl2O4 (spinel, Fd-3m): density 3.58 g/cm³.", "Measured on MgAl2O4 (Fd-3m): density 3.6 g/cm³.", "Measured on MgAl2O4 (Fd-3m): formation enthalpy -2310.4 kJ/mol (298 K).", "Measured on MgAl2O4 (spinel, Fd-3m): formation enthalpy -2299.9 kJ/mol.", "Measured on MgAl2O4 (spinel, Fd-3m): formation enthalpy -549.5 kcal/mol (298.15 K, activity-corrected Al-Mg melt equilibrium).", "Measured on MgAl2O4 (Fd-3m): volume 9.87 Å³/atom (diffraction)."], "structure": {"cell": {"a": 9.89, "b": 5.697, "c": 19, "beta": 100.12}, "sites": [["Mg", "2a", 0, 0, 0], ["Mg", "2a", 0.0294, 0, 0.5908], ["Mg", "2a", 0.2172, 0, 0.1574], ["Mg", "2a", 0.2772, 0, 0.3383], ["Mg", "2a", 0.3737, 0, 0.6228], ["Mg", "2a", 0.4706, 0, 0.9031], ["Mg", "2a", 0.6214, 0, 0.3713], ["Mg", "2a", 0.7809, 0, 0.8475], ["Al", "2a", 0.1256, 0, 0.8758], ["Al", "2a", 0.2474, 0, 0.7497], ["Al", "2a", 0.4938, 0, 0.499], ["Al", "2a", 0.5237, 0, 0.093], ["Al", "2a", 0.7183, 0, 0.6567], ["Al", "2a", 0.7457, 0, 0.2491], ["Al", "2a", 0.8717, 0, 0.1269], ["Al", "2a", 0.968, 0, 0.4097], ["Al", "4b", 0.2463, 0.2453, 0.999], ["Al", "4b", 0.2504, 0.2436, 0.499], ["Al", "4b", 0.4972, 0.249, 0.2489], ["Al", "4b", 0.5012, 0.2541, 0.75], ["O", "2a", 0.0404, 0, 0.1913], ["O", "2a", 0.0646, 0, 0.696], ["O", "2a", 0.1922, 0, 0.0539], ["O", "2a", 0.1968, 0, 0.5531], ["O", "2a", 0.2998, 0, 0.9404], ["O", "2a", 0.3126, 0, 0.443], ["O", "2a", 0.4326, 0, 0.797], ["O", "2a", 0.4448, 0, 0.3005], ["O", "2a", 0.56, 0, 0.6913], ["O", "2a", 0.5597, 0, 0.1885], ["O", "2a", 0.6845, 0, 0.557], ["O", "2a", 0.6903, 0, 0.0632], ["O", "2a", 0.805, 0, 0.4417], ["O", "2a", 0.8064, 0, 0.9516], ["O", "2a", 0.9349, 0, 0.3117], ["O", "2a", 0.9539, 0, 0.809], ["O", "4b", 0.0657, 0.2606, 0.4418], ["O", "4b", 0.0776, 0.2301, 0.9368], ["O", "4b", 0.1737, 0.2706, 0.3005], ["O", "4b", 0.1779, 0.222, 0.8082], ["O", "4b", 0.3152, 0.2449, 0.6912], ["O", "4b", 0.3208, 0.2816, 0.1922], ["O", "4b", 0.4244, 0.259, 0.0657], ["O", "4b", 0.4264, 0.23, 0.553]], "relaxed_in": "r²SCAN", "before_relaxation": {"source": "a calculated one from the Materials Project", "space_group": "Cm", "cell": {"a": 9.993, "b": 5.758, "c": 19.208, "beta": 100.08}, "sites": [["Mg", "2a", 0, 0, 0], ["Mg", "2a", 0.0287, 0, 0.5905], ["Mg", "2a", 0.219, 0, 0.1574], ["Mg", "2a", 0.2781, 0, 0.3384], ["Mg", "2a", 0.3728, 0, 0.6228], ["Mg", "2a", 0.4695, 0, 0.9026], ["Mg", "2a", 0.6221, 0, 0.3715], ["Mg", "2a", 0.7787, 0, 0.8465], ["Al", "2a", 0.1244, 0, 0.8752], ["Al", "2a", 0.2457, 0, 0.7494], ["Al", "2a", 0.4934, 0, 0.4994], ["Al", "2a", 0.5243, 0, 0.093], ["Al", "2a", 0.7172, 0, 0.6568], ["Al", "2a", 0.747, 0, 0.2492], ["Al", "2a", 0.8732, 0, 0.1271], ["Al", "2a", 0.9684, 0, 0.4104], ["Al", "4b", 0.2462, 0.2447, 0.999], ["Al", "4b", 0.2505, 0.2431, 0.4994], ["Al", "4b", 0.4986, 0.249, 0.249], ["Al", "4b", 0.4996, 0.2543, 0.7498], ["O", "2a", 0.0417, 0, 0.1911], ["O", "2a", 0.063, 0, 0.696], ["O", "2a", 0.1924, 0, 0.0536], ["O", "2a", 0.1965, 0, 0.5534], ["O", "2a", 0.2987, 0, 0.9399], ["O", "2a", 0.3126, 0, 0.4431], ["O", "2a", 0.4309, 0, 0.7968], ["O", "2a", 0.4457, 0, 0.3001], ["O", "2a", 0.5591, 0, 0.6917], ["O", "2a", 0.5609, 0, 0.1881], ["O", "2a", 0.6842, 0, 0.5576], ["O", "2a", 0.6907, 0, 0.0628], ["O", "2a", 0.8052, 0, 0.442], ["O", "2a", 0.8054, 0, 0.951], ["O", "2a", 0.9361, 0, 0.3122], ["O", "2a", 0.9525, 0, 0.8091], ["O", "4b", 0.0658, 0.2608, 0.4421], ["O", "4b", 0.0772, 0.2303, 0.9364], ["O", "4b", 0.1747, 0.2707, 0.3003], ["O", "4b", 0.1762, 0.2217, 0.8081], ["O", "4b", 0.3138, 0.2452, 0.6916], ["O", "4b", 0.3223, 0.282, 0.1921], ["O", "4b", 0.4249, 0.2587, 0.0652], ["O", "4b", 0.426, 0.2297, 0.5533]]}}, "notes_on_the_results": {"notes": ["Through its 4 to 6 O, each Mg shares edges with 0 to 6 Al, and corners with 1 to 4 Mg (Mg–O–Mg 114 to 118°) and 2 to 11 Al. Through its 4 to 6 O, each Al shares edges with 0 to 2 Mg and 0 to 5 Al, and corners with 2 to 6 Mg and 0 to 10 Al (Al–O–Al 122 to 127°).", "The crystal lies 25 meV per atom above another structure of this formula, a measured one (COD 9005807) in space group Fd-3m. That structure has a formation energy of −3.254 eV per atom and 9.4 Å³ per atom, and is listed with 14 atoms in its primitive cell. On its own mesh of k-points, that structure's gap is 6.2 eV in r²SCAN.", "No moments survive from a start with parallel spins.", "The band gap is indirect, from a point near k = (0, 0.18, 0.5) to Γ. At their nearest, the two edges' k-points lie 0.26 Å⁻¹ apart. The least direct gap lies at Γ. Here k is in the reciprocal axes of the conventional cell."]}, "run_times": {"relaxation_and_ground_state": ["The learned potential PET-MAD, first guess at the structure, which DFT may not use (56 atoms): 20 s on 4 vCPUs (AMD EPYC).", "r²SCAN single point, 2 runs (56 atoms): 15 s (16 k-points, spin-polarised) and 31 s (80 k-points) on 16 vCPUs (AMD EPYC).", "r²SCAN relaxation (56 atoms, 16 k-points, 4 steps): 13 s on 16 vCPUs (AMD EPYC).", "r²SCAN single point with band energies, 2 runs (56 atoms, 16 k-points): 20 s (bands at 14 k-points) and 32 s (bands at 49 k-points) on 16 vCPUs (AMD EPYC).", "Together these used 31 vCPU-minutes."]}}